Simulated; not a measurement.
{"formula": "Fe5Al3", "space_group": "Cmmm", "property": "plasma frequency and Fermi velocity", "method": {"name": "r²SCAN", "program": "The DFT code and BoltzTraP2 26.3.1", "known_error": "In our tests on 28 metals, its plasma frequencies missed the measured ones by 13% in the median and were mostly too high, most of all in the magnets Fe and FeSn, at 1.7 and 2.6 times the measured."}, "notes": ["BoltzTraP2 interpolated the bands from 2248 irreducible k-points. The sums over the Fermi surface are at 300 K, without spin–orbit coupling. The plasma frequency is Drude's, unscreened. All electrons are taken to have one mean free path λ, which isn't calculated. Correlations that make electrons heavier are left out.", "These are the figures of the magnetic order that is given, and can change much with that order.", "The remaining notes are on the crystal's structure and ground state.", "r²SCAN puts the magnetic metals Cr, Fe and Co too low in energy beside many of their compounds, so one that has been made can seem unstable, most of all where that element is among its competing phases.", "r²SCAN can give a metal moments that are too large, or that the real one lacks, and can choose the wrong order."], "values": {"plasma_frequency_eV": 5.13, "rms_fermi_velocity_1e5_m_per_s": 4.33, "resistivity_times_mean_free_path_1e-16_ohm_m2": 10.9, "lowest_plasma_frequency_eV": 4.8, "highest_plasma_frequency_eV": 5.63, "resistivity_times_mean_free_path_along_best_axis_1e-16_ohm_m2": 10.1, "resistivity_times_mean_free_path_along_worst_axis_1e-16_ohm_m2": 11.7, "spin_polarisation_of_current_percent": 73}, "structure": {"cell": {"a": 5.395, "b": 8.638, "c": 4.305}, "sites": [["Fe", "2a", 0, 0, 0], ["Fe", "4e", 0.25, 0.25, 0], ["Fe", "4h", 0.2557, 0, 0.5], ["Al", "2b", 0.5, 0, 0], ["Al", "4j", 0, 0.2426, 0.5]], "relaxed_in": "r²SCAN", "starting_structure": "a calculated one from the Alexandria database"}, "ground_state": {"method": "r²SCAN", "program": "dft", "energy_above_hull_meV_per_atom": 82, "magnetic_order": "ferromagnetic"}, "notes_on_the_results": {"notes": ["The plasma frequency is 5.63 eV along c, 4.91 along b and 4.80 along a, with a root mean square of 5.13.", "The resistivity times λ is 10.1 × 10⁻¹⁶ Ω m² along c, 10.9 along a and 11.7 along b, with a harmonic mean of 10.9.", "The mean plasma frequency is 4.76 eV for the majority spin and 1.90 eV for the minority spin, which add in squares. In these sums the two spins have 0.18 and 0.49 states per eV and atom, with root-mean-square velocities of 7.80 and 1.87 × 10⁵ m/s. With one relaxation time, the current's spin polarisation is 73%, in favour of the majority spin.", "The remaining notes are on the crystal's structure and ground state.", "Another structure of this formula, one built by analogy with a form of Ni₅Al₃, in space group Cmmm too, with much the same sites, lies 33 meV per atom below the crystal."]}, "run_times": {"this_property": ["r²SCAN single point with band energies, 11 runs (8 atoms, 960 k-points, spin-polarised): from 18 s (bands at 336 k-points) to 34 s (bands at 135 k-points) on 16 vCPUs, summing to 4.5 min.", "BoltzTraP2, band interpolation and Boltzmann transport, 4 runs (8 atoms, 13 bands): from 17 s (135 irreducible k-points) to 59 s (2,248 irreducible k-points) on 4 vCPUs (AMD EPYC), summing to 2.1 min.", "Together these used 81 vCPU-minutes."]}}